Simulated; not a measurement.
{"formula": "Ba3LaPu2O9", "space_group": "P3m1", "property": "magnetic ground state among collinear orders", "method": {"name": "r²SCAN+U (U = 1 eV on Pu)", "program": "dft", "known_error": "Our tests don't give its error for the magnetic order of a compound of Np or Pu, and it can choose the wrong order, or give one to a crystal that really has none."}, "notes": ["The moments are spins alone, and a site's is that within a sphere whose radius is about 0.4 of its atom's shortest bond.", "A label such as Pu2 counts that element's sites, in the structure's order.", "The values with spin–orbit coupling rest on a further run, with no atom moved and the spins started along c. All the others leave it out. A small change in an actinide's spin doesn't show that the coupling matters little.", "The moments on plutonium are the spins alone, without the orbital moment, which opposes the spin and is usually as large or larger. The real moments on plutonium, and their order, may be quite different, or they may vanish.", "With a U, an order of the f orbitals can distort a crystal far more than it really does."], "caution": "Some of these results are doubtful; see the notes after them.", "values": {"magnetic_order": "antiferromagnetic", "kind_of_order_is_decided_in_this_method": true, "net_moment_μB_per_formula_unit": 0.0, "site_moments_μB": {"Pu2": [3.47, -3.47], "Pu1": [2.8, -2.8], "O2": [0.05, -0.05], "O1": [0.04, -0.04]}, "with_spin_orbit": {"sizes_of_spin_moments_μB": {"Pu": {"from": 2.63, "to": 3.29}}}, "without_it_on_the_same_k_points": {"sizes_of_spin_moments_μB": {"Pu": {"from": 2.8, "to": 3.47}}}, "list_of_orders": [{"order": "the ground state's order (spins opposed in none of the Pu1–Pu2 pairs at 4.41 Å and all at 6.41 Å)", "energy_meV_per_magnetic_atom": -0.6}, {"order": "parallel spins", "energy_meV_per_magnetic_atom": 0}, {"order": "spins opposed in 1/6 of the Pu1–Pu2 pairs at 4.41 Å and 1/3 at 6.41 Å", "energy_meV_per_magnetic_atom": 1.7}, {"order": "spins opposed in 1/3 of the Pu1–Pu2 pairs at 4.41 Å and 1/3 at 6.41 Å", "energy_meV_per_magnetic_atom": 3.0}, {"order": "spins opposed in all of the Pu1–Pu2 pairs at 4.41 Å and all at 6.41 Å", "energy_meV_per_magnetic_atom": 11.9}]}, "structure": {"cell": {"a": 6.288, "c": 7.787}, "sites": [["Ba", "1a", 0, 0, 0], ["Ba", "1b", "1/3", "2/3", 0.3396], ["Ba", "1c", "2/3", "1/3", 0.6581], ["La", "1a", 0, 0, 0.5231], ["Pu", "1b", "1/3", "2/3", 0.8675], ["Pu", "1c", "2/3", "1/3", 0.1883], ["O", "3d", 0.1703, 0.8297, 0.7203], ["O", "3d", 0.4905, 0.5095, 0.0375], ["O", "3d", 0.8199, 0.1801, 0.3667]], "relaxed_in": "r²SCAN+U (U = 1 eV on Pu)", "starting_structure": "a calculated one from the Alexandria database"}, "ground_state": {"method": "r²SCAN+U", "program": "dft", "energy_above_hull_meV_per_atom": 61}, "notes_on_the_results": {"notes": ["By their coarse meshes of k-points, the list's energies can be several meV off.", "The crystal's relaxation began in space group P-3m1 with 15 atoms in the primitive cell, and didn't keep that symmetry.", "Spins are parallel out to 6.29 Å, and opposed in all of the Pu1–Pu2 pairs at 6.41 Å and in none at 7.68 Å. The spins form (001) layers 2.5 to 5.3 Å apart, two up and two down. The pairs that O bridges at over 140° are Pu–O–Pu at 4.41 Å (174°), all parallel.", "This is the lowest state found from nine collinear starts. The list's distances and energies, per Pu, are from rougher runs with fewer k-points, on the structure relaxed from parallel spins. With the full k-points, and relaxed only where that promised a gain, this state lies 0.7 meV per Pu below parallel spins. Relaxing this order promised next to no gain, so its structure is the one to which the parallel start relaxed. The list leaves out further states, from +3.7 up.", "The electrons with a U may settle in several states, and this is the lowest that a search found in this cell. The orbitals with a U have less symmetry than the starting structure, and the atoms were free to follow."]}}